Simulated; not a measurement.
{"series": "Permittivity and gap: rutile TiO₂ with 2 M for Ti and 1 Mo for Ti in 8 formula units, in the lowest arrangement found, stress-free", "what_changes": "M", "about": "These values are gathered from the members' own records, and the series may have further members that aren't given here. A pair of members is compared in the methods that have both. The methods disagree on it if two put it in opposite orders, each by more than any stated margin, and it's otherwise too close to tell if one is within that margin. Signs are counted likewise. A percentage is null where the mean size is within the margin. Agreement between methods doesn't show that they're right.", "quantities": [{"quantity": "1000 over the mean static permittivity", "methods_and_checks": ["DFT in VASP at 0 K, in small ordered cells, from structures that the learned potential PET-MAD proposed. Each functional has its own relaxations. A ferroelectric cell's permittivity is that of one frozen domain. So a dopant or strain that makes it more polar can lower it here, and yet raise it at room temperature, by bringing the Curie point nearer. No such permittivity has a check against measurements. Of the checks against measurements that bear on such cells, r²SCAN+rVV10 passed 1 and missed 3, as the members' records say. It missed the check of changes with doping and alloying. A doped cell is one arrangement in one shape of cell, either of which can decide the sign of a change. Undoped rutile TiO₂ is much too soft here. Its permittivity in r²SCAN+rVV10 is about 270 along a and 440 along c, against a measured 90 and 167 at room temperature, and 115 and 251 at 4 K (Samara and Peercy). So it probably turns polar too readily with strain or dopants. In PBEsol even the stress-free crystal distorts, by its vibration at (½, ½, ¼), which the real one doesn't."], "members": [{"member": "Al", "note": "As the cell repeats, its added Al and Mo atoms form an endless network of sites under 4.7 Å apart, with the arrangement that is lowest in r²SCAN+rVV10. As the cell repeats, its added Al and Mo atoms form endless rows of sites under 4.7 Å apart, with the arrangement that is lowest in PBEsol and the LDA. By formal charges, its ions' shifts give a polarisation in µC/cm² of 6.4 in r²SCAN+rVV10, 10.2 in PBEsol and 7.7 in the LDA. The rutile cell ends in another form in r²SCAN+rVV10 than in PBEsol and the LDA, so their values are for different structures, in which some distances differ by about 1.7 Å or more, even at one volume. Its own record lists a doubt.", "r²SCAN+rVV10": 27.2, "PBEsol": 9.4, "LDA": 10.2}, {"member": "Ga", "note": "As the cell repeats, its added Mo and Ga atoms form endless rows of sites under 4.7 Å apart. By formal charges, its ions' shifts give a polarisation in µC/cm² of 12.8 in r²SCAN+rVV10, 12.7 in PBEsol and 10.9 in the LDA. Its own record lists a doubt.", "r²SCAN+rVV10": 13.6, "PBEsol": 10.3, "LDA": 12.5}, {"member": "In", "note": "As the cell repeats, its added Mo and In atoms form endless rows of sites under 4.7 Å apart. By formal charges, its ions' shifts give a polarisation in µC/cm² of 16.8 in r²SCAN+rVV10, 16.8 in PBEsol and 16.3 in the LDA. Its own record lists a doubt.", "r²SCAN+rVV10": 18.0, "PBEsol": 14.1, "LDA": 16.8}, {"member": "La", "note": "As the cell repeats, its added Mo and La atoms form endless rows of sites under 4.7 Å apart. By formal charges, its ions' shifts give a polarisation in µC/cm² of 17.6 in r²SCAN+rVV10, 31.7 in PBEsol and 31.3 in the LDA. The rutile cell ends in another form in r²SCAN+rVV10 than in PBEsol and the LDA, so their values are for different structures, in which some distances differ by about 1.0 Å or more, even at one volume. Its own record lists a doubt.", "r²SCAN+rVV10": 28.9, "PBEsol": 28.1, "LDA": 33.0}, {"member": "Sc", "note": "As the cell repeats, its added Mo and Sc atoms form endless rows of sites under 4.7 Å apart. By formal charges, its ions' shifts give a polarisation in µC/cm² of 15.5 in r²SCAN+rVV10, 15.1 in PBEsol and 14.6 in the LDA. Its own record lists a doubt.", "r²SCAN+rVV10": 19.2, "PBEsol": 16.5, "LDA": 18.6}, {"member": "Y", "note": "As the cell repeats, its added Mo and Y atoms form endless rows of sites under 4.7 Å apart. By formal charges, its ions' shifts give a polarisation in µC/cm² of 16 in r²SCAN+rVV10, 15.6 in PBEsol and 14.5 in the LDA. Its own record lists a doubt.", "r²SCAN+rVV10": 26.2, "PBEsol": 23.4, "LDA": 25.9}], "agreement": {"margin": 0.4, "all methods": {"on_each_member's_sign": {"agree": 6, "disagree": 0}, "on_each_pair's_order": {"agree": 11, "disagree": 4}}, "PBEsol against r²SCAN+rVV10": {"on_each_member's_sign": {"agree": 6, "disagree": 0}, "on_each_pair's_order": {"agree": 11, "disagree": 4}, "mean_difference": -5.22, "mean_absolute_difference_as_percent_of_the_mean_size": 23.5, "mean_absolute_difference_in_changes_between_members_as_percent_of_their_mean_size": 80.2}, "LDA against r²SCAN+rVV10": {"on_each_member's_sign": {"agree": 6, "disagree": 0}, "on_each_pair's_order": {"agree": 11, "disagree": 4}, "mean_difference": -2.68, "mean_absolute_difference_as_percent_of_the_mean_size": 18.3, "mean_absolute_difference_in_changes_between_members_as_percent_of_their_mean_size": 97.8}}}, {"quantity": "the permittivity between fields of ±1 MV/cm along the most polarisable axis", "methods_and_checks": ["DFT in VASP at 0 K, in small ordered cells, from structures that the learned potential PET-MAD proposed. Each functional has its own relaxations. Of the checks against measurements that bear on such cells, r²SCAN+rVV10 passed none and missed 1, as the members' records say. A doped cell is one arrangement in one shape of cell, either of which can decide the sign of a change."], "members": [{"member": "Al", "note": "As the cell repeats, its added Al and Mo atoms form an endless network of sites under 4.7 Å apart, with the arrangement that is lowest in r²SCAN+rVV10. As the cell repeats, its added Al and Mo atoms form endless rows of sites under 4.7 Å apart, with the arrangement that is lowest in PBEsol and the LDA. The rutile cell ends in another form in r²SCAN+rVV10 than in PBEsol and the LDA, so their values are for different structures, in which some distances differ by about 1.7 Å or more, even at one volume. Its own record lists a doubt.", "r²SCAN+rVV10": 44.9, "PBEsol": 106.0, "LDA": 102.0}, {"member": "Ga", "note": "As the cell repeats, its added Mo and Ga atoms form endless rows of sites under 4.7 Å apart. Its own record lists a doubt.", "r²SCAN+rVV10": 75.5, "PBEsol": 89.8, "LDA": 79.3}, {"member": "In", "note": "As the cell repeats, its added Mo and In atoms form endless rows of sites under 4.7 Å apart. Its own record lists a doubt.", "r²SCAN+rVV10": 57.1, "PBEsol": 68.8, "LDA": 57.9}, {"member": "La", "note": "As the cell repeats, its added Mo and La atoms form endless rows of sites under 4.7 Å apart. The rutile cell ends in another form in r²SCAN+rVV10 than in PBEsol and the LDA, so their values are for different structures, in which some distances differ by about 1.0 Å or more, even at one volume. Its own record lists a doubt.", "r²SCAN+rVV10": 36.1, "PBEsol": 43.0, "LDA": 34.7}, {"member": "Sc", "note": "As the cell repeats, its added Mo and Sc atoms form endless rows of sites under 4.7 Å apart. Its own record lists a doubt.", "r²SCAN+rVV10": 52.6, "PBEsol": 60.4, "LDA": 51.7}, {"member": "Y", "note": "As the cell repeats, its added Mo and Y atoms form endless rows of sites under 4.7 Å apart. Its own record lists a doubt.", "r²SCAN+rVV10": 40.3, "PBEsol": 45.3, "LDA": 38.1}], "agreement": {"margin": 2.3, "all methods": {"on_each_member's_sign": {"agree": 6, "disagree": 0}, "on_each_pair's_order": {"agree": 11, "disagree": 3, "too_close_to_tell": 1}}, "PBEsol against r²SCAN+rVV10": {"on_each_member's_sign": {"agree": 6, "disagree": 0}, "on_each_pair's_order": {"agree": 11, "disagree": 3, "too_close_to_tell": 1}, "mean_difference": 17.8, "mean_absolute_difference_as_percent_of_the_mean_size": 34.8, "mean_absolute_difference_in_changes_between_members_as_percent_of_their_mean_size": 120.2}, "LDA against r²SCAN+rVV10": {"on_each_member's_sign": {"agree": 6, "disagree": 0}, "on_each_pair's_order": {"agree": 12, "disagree": 3}, "mean_difference": 9.53, "mean_absolute_difference_as_percent_of_the_mean_size": 21.6, "mean_absolute_difference_in_changes_between_members_as_percent_of_their_mean_size": 123.0}}}, {"quantity": "the gap, in eV", "methods_and_checks": ["DFT in VASP at 0 K, in small ordered cells, from structures that the learned potential PET-MAD proposed. Each functional has its own relaxations, but for the hybrids and any G₀W₀, which are on the r²SCAN+rVV10 structures. Of the checks against measurements that bear on such cells, HSE06 passed 1 and missed none, as the members' records say. A doped cell is one arrangement in one shape of cell, either of which can decide the sign of a change."], "members": [{"member": "Al", "note": "As the cell repeats, its added Al and Mo atoms form an endless network of sites under 4.7 Å apart, with the arrangement that is lowest in r²SCAN+rVV10. As the cell repeats, its added Al and Mo atoms form endless rows of sites under 4.7 Å apart, with the arrangement that is lowest in PBEsol and the LDA. The rutile cell ends in another form in r²SCAN+rVV10 than in PBEsol and the LDA, so their values are for different structures, in which some distances differ by about 1.7 Å or more, even at one volume. Its own record lists a doubt.", "r²SCAN+rVV10": 1.95, "PBEsol": 1.52, "LDA": 1.42, "HSE06": 2.94, "dielectric-dependent hybrid": 2.95}, {"member": "Ga", "note": "As the cell repeats, its added Mo and Ga atoms form endless rows of sites under 4.7 Å apart. Its own record lists a doubt.", "r²SCAN+rVV10": 2.01, "PBEsol": 1.72, "LDA": 1.59, "HSE06": 3.06, "dielectric-dependent hybrid": 2.97}, {"member": "In", "note": "As the cell repeats, its added Mo and In atoms form endless rows of sites under 4.7 Å apart. Its own record lists a doubt.", "r²SCAN+rVV10": 2.42, "PBEsol": 2.1, "LDA": 1.99, "HSE06": 3.51, "dielectric-dependent hybrid": 3.51}, {"member": "La", "note": "As the cell repeats, its added Mo and La atoms form endless rows of sites under 4.7 Å apart. The rutile cell ends in another form in r²SCAN+rVV10 than in PBEsol and the LDA, so their values are for different structures, in which some distances differ by about 1.0 Å or more, even at one volume. Its own record lists a doubt.", "r²SCAN+rVV10": 2.81, "PBEsol": 2.43, "LDA": 2.39, "HSE06": 4.02, "dielectric-dependent hybrid": 4.15}, {"member": "Sc", "note": "As the cell repeats, its added Mo and Sc atoms form endless rows of sites under 4.7 Å apart. Its own record lists a doubt.", "r²SCAN+rVV10": 2.32, "PBEsol": 1.99, "LDA": 1.88, "HSE06": 3.39, "dielectric-dependent hybrid": 3.36}, {"member": "Y", "note": "As the cell repeats, its added Mo and Y atoms form endless rows of sites under 4.7 Å apart. Its own record lists a doubt.", "r²SCAN+rVV10": 2.77, "PBEsol": 2.4, "LDA": 2.35, "HSE06": 3.9, "dielectric-dependent hybrid": 4.02}], "agreement": {"margin": 0.02, "all methods": {"on_each_member's_sign": {"agree": 6, "disagree": 0}, "on_each_pair's_order": {"agree": 14, "disagree": 0, "too_close_to_tell": 1}}, "PBEsol against r²SCAN+rVV10": {"on_each_member's_sign": {"agree": 6, "disagree": 0}, "on_each_pair's_order": {"agree": 15, "disagree": 0}, "mean_difference": -0.353, "mean_absolute_difference_as_percent_of_the_mean_size": 14.8, "mean_absolute_difference_in_changes_between_members_as_percent_of_their_mean_size": 13.8}, "LDA against r²SCAN+rVV10": {"on_each_member's_sign": {"agree": 6, "disagree": 0}, "on_each_pair's_order": {"agree": 15, "disagree": 0}, "mean_difference": -0.443, "mean_absolute_difference_as_percent_of_the_mean_size": 18.6, "mean_absolute_difference_in_changes_between_members_as_percent_of_their_mean_size": 9.3}, "HSE06 against r²SCAN+rVV10": {"on_each_member's_sign": {"agree": 6, "disagree": 0}, "on_each_pair's_order": {"agree": 15, "disagree": 0}, "mean_difference": 1.09, "mean_absolute_difference_as_percent_of_the_mean_size": 45.8, "mean_absolute_difference_in_changes_between_members_as_percent_of_their_mean_size": 20.4}, "dielectric-dependent hybrid against r²SCAN+rVV10": {"on_each_member's_sign": {"agree": 6, "disagree": 0}, "on_each_pair's_order": {"agree": 14, "disagree": 0, "too_close_to_tell": 1}, "mean_difference": 1.11, "mean_absolute_difference_as_percent_of_the_mean_size": 46.8, "mean_absolute_difference_in_changes_between_members_as_percent_of_their_mean_size": 40.4}}}]}